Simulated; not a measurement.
{"property": "core-level binding energies and their shifts (XPS)", "surface": "α-cristobalite SiO₂(101) with 2.4 OSiMe₃ and 2.4 OH per nm²", "species": "AlCl3 (aluminium trichloride), adsorbed whole. Its Al is bonded to 1 O of the surface. It accepts 1 hydrogen bond.", "structure_from": "r²SCAN+rVV10 in our DFT code relaxed it, after a search with a learned potential. It's the lowest structure found in which the adsorbate stays whole, and its reactions, which may lead lower, weren't searched for. In that functional it lies at -1.59 eV from the clean slab and the free adsorbate.", "series": ["Core levels after adsorption of the methylaluminium chlorides on α-cristobalite SiO₂(101) with 2.4 OSiMe₃ and 2.4 OH per nm², changing the number of Cl", "Core levels after adsorption of compounds of Al on α-cristobalite SiO₂(101) with 2.4 OSiMe₃ and 2.4 OH per nm², changing the ligands", "Core levels after adsorption of the compounds MCl3 on α-cristobalite SiO₂(101) with 2.4 OSiMe₃ and 2.4 OH per nm², changing the central atom M", "Core levels after adsorption of AlCl3 on the metals, nitrides and oxides that meet in selective deposition, changing the surface", "Core levels after adsorption of AlCl3 on α-cristobalite SiO₂(101), changing how the surface is ended"], "slab": "The slab was cut from the bulk crystal, with two sheets of tetrahedra. Its lowest layers are held at the bulk's places, and their cut bonds are capped with H. Its top was annealed with the learned potential PET-MAD-S 1.6, and r²SCAN+rVV10 then chose among several forms. SiMe₃ took the place of H in half of the silanols. Here its cell has 64 O, 36 Si, 48 H, 12 C, Al and 3 Cl in all, on 1.63 nm², which makes 0.61 of the added species per nm². The groups are crowded, and this is one of several ways to place them.", "definition": "A binding energy is the energy that takes one electron out of that atom's core shell, with the other electrons relaxed and the nuclei held, as in the main line of an X-ray photoelectron spectrum (XPS). It counts from the clean face's vacuum level, with the substrate's own lines held where they are on the clean face, as spectra are aligned in practice. A measured spectrum counts from the sample's Fermi level, and so lies several eV lower, so it's the distances between the lines here, the substrate's included, that compare with one. A shift is this line less the other, so that a positive one is a higher binding energy. Its initial-state part is the change in the depth of the shell's Kohn–Sham level without a hole, and its final-state part is the rest, which is negative where the hole is better screened. Satellites, multiplets and vibrations are left out.", "method": "Plane-wave PAW DFT in VASP 6.6.1, in r²SCAN, HSE06 and PBEsol, all on that one structure, with a cutoff of 450 eV, real-space projectors, Gaussian smearing of 0.05 eV, the Γ point, and the Coulomb kernel cut off across the vacuum. The PAW files are O, Si_GW, H, C, Al_GW and Cl_GW. Each energy is the difference of two self-consistent total energies, with and without the hole (ΔSCF). The hole is spherical and has no spin, and the rest of the core is frozen. The runs have no spin. The electron leaves the slab. Our own classical correction turns the thin slab, with a hole in every cell, into a thick solid with one hole. It treats the hole as a charge in a layered dielectric (after Komsa and Pasquarello, Phys. Rev. Lett. 110, 095505, 2013), whose permittivity is the slab's own answer to a field in r²SCAN. With a hole the bands' fillings are held, with few or no empty bands, so VASP's warnings of too few bands and of their order are expected. The energy is minimised until a step gains under 3 meV, or for at most 16 steps (twice, if those still gain over 30), in PBEsol from the ground state's orbitals, and then in each other functional from the last one's. That aims at the state which grows out of the ground state, though where the hole pulls an empty level down, electrons can drift into it. Charges are Bader's, from critic2, and count the hole's own. They're only a rough guide to a shift, since a hole makes its atom's basin swell, and the border between two atoms of one element moves easily. So a species' gain of Bader electrons overstates what the hole draws from the slab, most of all where its atom is bonded to the surface. A bond here is a distance within about 0.4 Å of the sum of two covalent radii.", "scale": "The calculation gives only differences, so each functional is made to match one measured line of each element, which no shift depends on: Al 2p3/2 at 72.7 eV from the Fermi level in aluminium (as given by Preobrajenski et al., 2021), with HSE06 made to match r²SCAN on AlCl3 gas instead; Cl 2p3/2 at 207.39 eV in HCl gas (as given by Beach, 1985); O 1s at 539.9 eV in H2O gas (as given by Ozaki et al., 2016); Si 2p3/2 at 107.1 eV in SiH4 gas (our estimate from the 107.3 eV that Ozaki et al., 2016 give for Si 2p, which we take for the doublet's centre). ", "known_errors": "Our lab check was on OH, water and small molecules on oxides, half of them on TiO₂. r²SCAN missed 14 measured shifts between two lines of one element in one sample by 0.30 eV on average, or 11% of their mean size (HSE06 by 0.31 eV and PBEsol by 0.29 eV), and by 1.1 at most, and had the right sign in 14 of the 14 of 0.2 eV or more. It missed 4 distances between lines of unlike elements by 0.34 eV on average, or 0.16% (HSE06 by 0.26 eV and PBEsol by 0.53 eV), and by 0.5 at most. That met our own marks. It had no case like this one, with such a species on this sort of substrate, so these values' errors may be larger. The scale of Al is set in a metallic crystal, and carries over to other materials less well. On such scales r²SCAN's binding energies of gases were off from measurements by -0.1 to +0.1 eV for Sn, -1.2 to -0.3 eV for Ti, -1.1 to -0.3 eV for Cr, +0.3 to +0.4 eV for Fe and +0.2 to +0.9 eV for Co (at most 0.3%), and no other element was tested. A distance between such a line and another element's has that error too, and shifts between like compounds should be surer. On the molecules by which we chose the PAW files, r²SCAN's shifts differed on average from those of all-electron PySCF, whose whole core relaxes, by 0.15 eV for Al (6%; 6 molecules; 0.09 eV in the final-state part alone), 0.09 eV for Cl (3%; 7 molecules; 0.03 eV in the final-state part alone), 0.03 eV for O (2%; 8 molecules; 0.05 eV in the final-state part alone) and 0.18 eV for Si (7%; 6 molecules; 0.11 eV in the final-state part alone). In tests on a few insulators and semiconductors, a line moved by 0.03 eV on average and 0.16 at most with the holes twice as far apart, at the same coverage (21 holes, in PBEsol); by 0.03 eV on average and 0.10 at most with a thicker slab (9 holes, in PBEsol); by 0.01 eV on average and 0.08 at most with a finer k-mesh (15 holes, in PBEsol); by 0.03 eV on average and 0.13 at most with a cutoff of 600 eV and exact projectors (9 holes, in r²SCAN). Between our thin slabs of one compound, the distance of the substrate's own lines from each other varies by up to about 0.4 eV (0.7 in SrTiO₃). No shift of a surface species from a free molecule was checked against measurements, and such a one also has the error of the face's vacuum level. The lines are for this coverage, and include the field of the species in the other cells. In three PBEsol tests outside metals, a quarter of the coverage moved a line by 0.14 to 0.37 eV, or 14 to 27% of the species' change to the vacuum level. A line also depends on its structure: bonds 0.02 Å shorter moved one molecule's Hf 4f by 0.22 eV.", "substrate": {"about": "Its own lines are of a hole on one atom near the clean slab's middle, which is only 7 Å under its outermost atoms, moved by their initial-state shifts to the mean of that element's atoms there.", "binding_energy_eV": {"Si 2p3/2": {"r²SCAN": 107.84, "HSE06": 107.87, "PBEsol": 107.58}, "O 1s": {"r²SCAN": 537.27, "HSE06": 537.23, "PBEsol": 537.22}}, "electronic_permittivity_in_the_slab's_middle_in_r²SCAN": 2.2, "change_of_the_vacuum_level_from_the_clean_face's_in_r²SCAN_eV": 0.57}, "lines": [{"line": "Al 2p3/2", "atom": "Al1", "which_is": "Al in AlCl3, bonded to 3 Cl, and to O of the surface", "atoms_like_it_with_itself": 1, "bond_lengths_ang": {"Cl": [2.1, 2.11, 2.12], "surface O": [1.89]}, "height_over_the_clean_face's_outermost_heavy_atom_ang": -1.7, "binding_energy_eV": {"r²SCAN": 80.33, "HSE06": 80.28, "PBEsol": 80.03}, "shifts": [{"from": "free AlCl3's Al bonded to 3 Cl", "eV": {"r²SCAN": -2.31, "HSE06": -2.36, "PBEsol": -2.38}, "initial-state_part_in_r²SCAN_eV": -1.37, "final-state_part_in_r²SCAN_eV": -0.94}], "in_r²SCAN": {"bader_charge_without_and_with_the_hole_e": [2.4, 2.64], "species'_gain_of_bader_electrons_with_the_hole": 0.17, "correction_for_the_hole's_images_already_included_eV": 2.14}}, {"line": "Cl 2p3/2", "atom": "Cl2", "which_is": "Cl in AlCl3, bonded to Al", "atoms_like_it_with_itself": 3, "bond_lengths_ang": {"Al": [2.11]}, "height_over_the_clean_face's_outermost_heavy_atom_ang": -0.5, "binding_energy_eV": {"r²SCAN": 204.16, "HSE06": 204.13, "PBEsol": 204.14}, "shifts": [{"from": "free AlCl3's Cl bonded to Al", "eV": {"r²SCAN": -2.27, "HSE06": -2.3, "PBEsol": -2.3}, "initial-state_part_in_r²SCAN_eV": -1.38, "final-state_part_in_r²SCAN_eV": -0.89}], "in_r²SCAN": {"bader_charge_without_and_with_the_hole_e": [-0.8, 0.03], "species'_gain_of_bader_electrons_with_the_hole": 0.09, "range_of_the_like_atoms'_initial-state_shifts_from_this_one_eV": [-0.04, 0.18], "correction_for_the_hole's_images_already_included_eV": 2.2}}, {"line": "O 1s", "atom": "O3", "which_is": "surface O bonded to H and Si, and to Al of the species", "atoms_like_it_with_itself": 1, "bond_lengths_ang": {"H": [0.97], "Si": [1.71], "species Al": [1.89]}, "height_over_the_clean_face's_outermost_heavy_atom_ang": -3.3, "binding_energy_eV": {"r²SCAN": 539.69, "HSE06": 539.66, "PBEsol": 539.52}, "shifts": [{"from": "the substrate's own line", "eV": {"r²SCAN": 2.43, "HSE06": 2.44, "PBEsol": 2.29}, "initial-state_part_in_r²SCAN_eV": 2.21, "final-state_part_in_r²SCAN_eV": 0.22}], "in_r²SCAN": {"bader_charge_without_and_with_the_hole_e": [-1.54, null], "correction_for_the_hole's_images_already_included_eV": 2.08}}], "agreement_of_the_functionals": {"shifts_whose_sign_they_agree_on": 3, "shifts_whose_sign_they_disagree_on": 0, "their_mean_span": "0.08 eV, or 3% of the shifts' mean size"}, "clean_face's_top_atoms'_binding_energies_in_r²SCAN_eV": ["O bonded to H and Si, 3.3 Å deep: 537.76", "O bonded to 2 Si, 2.7 Å deep: 536.72"], "structure": {"about": "In Å, with z along the outward normal. The atoms with lines are numbered, and the rest of the species and the slab's nearest atoms follow.", "cell_ang": [[12.857, 0.0, 0.0], [-2.052, 12.692, 0.0], [0.0, 0.0, 23.0]], "atoms": ["Al1 0.00 0.00 0.00", "Cl2 -0.88 1.47 1.23", "O3 0.28 0.98 -1.59", "Cl 1.91 -0.76 0.54", "Cl -1.34 -1.51 -0.59", "H 0.04 1.92 -1.52", "Si 0.41 0.35 -3.17", "H 3.45 -1.62 -1.26", "O 1.15 -1.04 -2.96", "O 1.27 1.40 -4.01", "O -1.06 0.16 -3.77", "H -3.09 -0.98 1.50", "H 1.91 2.00 1.02", "H -0.34 -3.29 1.44", "H -3.62 -3.25 0.27", "H 5.07 -0.57 0.31", "O -3.40 -0.30 -2.68", "H 0.11 4.48 2.02", "O 0.29 -3.53 -2.63", "H 1.81 3.44 -0.01", "O 0.78 3.83 -3.25", "O -2.27 -3.48 -3.10", "O -2.50 2.17 -3.00", "H 2.23 -4.09 0.51", "H 4.26 0.97 2.20", "O -1.36 -4.86 -1.00", "O 4.15 -2.19 -1.61", "Si -1.08 -4.39 -2.50", "Si 1.89 2.91 -3.99"]}, "run_times": ["the ground state of a slab in VASP, in PBEsol and then r²SCAN and then HSE06, with its answer to a field (164 atoms): 1,801 s on 16 vCPUs (AMD EPYC).", "a core hole of a slab in VASP, in PBEsol and then r²SCAN and then HSE06, 3 runs (164 atoms): 733 to 1,296 s each on 16 vCPUs (AMD EPYC)."]}